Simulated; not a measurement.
{"formula": "IrCu5", "space_group": "C2/m", "property": "electric field gradients and quadrupole couplings", "method": {"name": "r²SCAN", "program": "dft", "known_error": "These runs use the DFT code's usual PAW data, as the ground state did."}, "notes": ["The gradients are for atoms at rest. Vzz is the tensor's principal value of largest size. A coupling is the size of eQVzz/h, for the isotope's tabulated quadrupole moment Q (Stone, IAEA, INDC(NDS)-0833, 2021). A site's number counts its element's sites in the structure's order.", "Spin–orbit coupling is left out, which can move the gradients at and beside Ir. In our tests it moved some heavy elements' by next to nothing, and Bi's in Bi₂Se₃ by over half.", "The gradients are those of the magnetic state, whose order, uneven filling of the orbitals or slight distortion can give a site a gradient or an asymmetry that the structure's symmetry forbids. Where it makes a site's atoms differ, the largest is given. An NQR line leaves out the hyperfine field of that order, which would split it.", "The remaining notes are on the crystal's structure and ground state.", "The magnetic orders were compared without spin–orbit coupling, which is strong on Ir, and can change which is lowest."], "caution": "Some of these results are doubtful; see the notes after them.", "structure": {"cell": {"a": 11.057, "b": 2.59, "c": 5.194, "beta": 103.55}, "sites": [["Ir", "2a", 0, 0, 0], ["Cu", "2c", 0, 0, 0.5], ["Cu", "4i", 0.3309, 0, 0.6616], ["Cu", "4i", 0.3309, 0, 0.171]], "relaxed_in": "r²SCAN", "starting_structure": "a calculated one from the Alexandria database"}, "values": {"sites": {"Ir": {"Vzz_1e21_V_per_m2": 4.96, "asymmetry": 0.39, "Vzz_axis": "at 39° to its shortest bond (to Cu)", "isotope": "191Ir", "quadrupole_coupling_size_MHz": 97.8, "highest_NQR_line_MHz": 50.1}, "Cu1": {"Vzz_1e21_V_per_m2": -2.67, "asymmetry": 0.14, "isotope": "63Cu", "quadrupole_coupling_size_MHz": 14.2, "highest_NQR_line_MHz": 7.13}, "Cu2": {"Vzz_1e21_V_per_m2": -1.45, "asymmetry": 0.3, "isotope": "63Cu", "quadrupole_coupling_size_MHz": 7.72, "highest_NQR_line_MHz": 3.92}, "Cu3": {"Vzz_1e21_V_per_m2": -1.24, "asymmetry": 0.21, "isotope": "63Cu", "quadrupole_coupling_size_MHz": 6.58, "highest_NQR_line_MHz": 3.31}}}, "ground_state": {"method": "r²SCAN", "program": "dft", "energy_above_hull_meV_per_atom": 51, "magnetic_order": "ferromagnetic", "kind_of_order_is_decided_in_this_method": false}, "notes_on_the_results": {"notes": ["At Ir, a coarser mesh of k-points changes the gradient by 7%.", "By Löwdin's projections in the DFT code, Ir's d orbitals hold 8.22 electrons, and dxy + dx²−y² − (dxz + dyz)/2 − dz² is −0.13, with z along the axis of Vzz. These counts move charge from anions to cations, so they compare only between sites with like neighbours, and to about 0.03 electron. A positive imbalance makes Vzz more positive, but uneven p orbitals, which aren't counted, often outweigh it.", "The gradient at Ir is less sure than the known error says.", "At Cu1, Cu2 and Cu3, a coarser mesh of k-points may change the gradient by up to a quarter, or by 0.04 × 10²¹ V/m² where it is small.", "The remaining notes are on the crystal's structure and ground state.", "The magnetic order is undecided, since the lowest states are too close to rank with confidence. DFT often gives a metal weak moments that the real one lacks, so this one's may not be real.", "Spin–orbit coupling takes the ground state's largest spin moment from 0.36 to 0.21 μB."]}, "run_times": {"this_property": ["r²SCAN single point with electric field gradients (6 atoms, 5,616 k-points, spin-polarised): 68 s on 16 vCPUs (Intel Xeon).", "r²SCAN single point with electric field gradients on a coarser k-mesh as a check (6 atoms, 2,916 k-points, spin-polarised): 1.9 min on 16 vCPUs (Intel Xeon).", "r²SCAN single point (6 atoms, 1,280 k-points, spin-polarised): 41 s on 16 vCPUs (AMD EPYC).", "Together these used 60 vCPU-minutes."]}}